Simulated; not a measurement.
{"material": "Pt₃Sn(111) on WO₃(001) (monoclinic tungsten trioxide structure)", "family": "metal films on oxides and halides", "design": {"metal": "Pt3Sn(111)", "substrate": "WO3(001)"}, "interface": "Pt₃Sn(111) on WO₃(001) (monoclinic tungsten trioxide structure)", "metal_structure": "L1₂", "model": "A clean film on a clean face, at 0 K. It is strained to a common cell with at least six of its atoms to a layer, and never to a smaller one or a multiple of that, even where the two lattices match, so it usually meets the face at many different sites. The work of adhesion is the work to part them, or twice the metal's surface energy if that is less. The contact angle follows from it by the Young–Dupré equation.", "method": "r²SCAN+rVV10 with PAW at 450 eV, in the DFT code. The learned potential PET-MAD searched for the face's reconstruction and the film's placing, and DFT relaxed the lowest that it found, with the ceramic's lower half held and the film's outer layers rigid. There is no dipole correction. Each material's crystal and surface energy, and an insulator's band edges, were calculated once beforehand, and aren't among this design's timed runs.", "check_against_measurements": {"summary": "The work of adhesion was compared with published wetting, mostly read at second hand (Harding 1970, Ogino 1973, Li 1992, Gladkikh 2015, and others). Nearly all is of liquid drops, whose works were divided by 0.78, the median ratio of the liquids' measured tensions to the calculated surface energies. On 46 pairs, changes were 0.73 J/m² off, against 0.84 for predicting none, but changes of substrate alone were no better than predicting none, and Fe, Co and Ni on silica came out about 1 J/m² too low. So the least change is supported only for a change of metal. A single contact angle, fitted to all pairs, does better, at 0.60. Pairs that reacted in the laboratory were left out, though some are allowed here, such as Ti on MgO. The angle was not scored, and the height and the barrier are unchecked. Three pairs that were found later, on Y₂O₃ and BaTiO₃, were missed by 0.4 to 0.6 J/m², and leave those figures nearly as they are. Only 16 of the listed crystals were compared, so the rest are unchecked, as are films of Sb, Bi and compounds.", "properties": {"work of adhesion": {"bar": "missed, with an error in a change of 0.73 J/m² where at most 0.45 was allowed, and 73% of signs right where 80% were needed", "least_change_taken_as_resolved": "0.8 J/m²"}}, "failed": {"a work of adhesion's change between two substrates": "an error in a change of 0.68 J/m², against a bar of 0.45 and 0.60 for predicting no change"}}, "warnings": ["To fit the cell, the film is strained by over 7% in one direction, far more than a thick film would hold. The work to part is that strained film's, while the metal's surface energy, which sets the contact angle and caps the work of adhesion, is the unstrained one.", "A barrier below about 1 eV may be no barrier at all, since r²SCAN's Fermi level stops near its own conduction edge, which lies up to 0.8 eV below HSE06's.", "There is no Hubbard U, and no spin unless the metal is a magnet, so electrons that pass to the oxide's cations are poorly described.", "The film is perfectly ordered, and none of its elements is let gather at a face. Its contact angle is only formal."], "work_of_adhesion_J_per_m2": 0.57, "work_to_part_J_per_m2": 0.57, "work_to_part_before_sides_relax_J_per_m2": 0.8, "work_to_part_by_PET_MAD_J_per_m2": 0.27, "given_back_as_sides_relax_J_per_m2": {"film": 0.11, "ceramic": 0.12}, "contact_angle_degrees": 132, "metal_surface_energy_J_per_m2": 1.71, "ceramic_surface_energy_mean_of_both_faces_J_per_m2": 0.64, "first_layer_above_highest_ceramic_atom_angstrom": 2.06, "first_layer_to_nearest_ceramic_atom": {"Pt–O": {"least_angstrom": 2.06, "mean_angstrom": 2.94, "film_atoms": 12, "film_atoms_near_the_least": 4, "near_means_within_angstrom": 0.35}, "Pt–W": {"least_angstrom": 3.75, "mean_angstrom": 4.36, "film_atoms": 12, "film_atoms_near_the_least": 4, "near_means_within_angstrom": 0.35}, "Sn–O": {"least_angstrom": 3.34, "mean_angstrom": 3.46, "film_atoms": 4, "film_atoms_near_the_least": 4, "near_means_within_angstrom": 0.35}, "Sn–W": {"least_angstrom": 4.22, "mean_angstrom": 4.25, "film_atoms": 4, "film_atoms_near_the_least": 4, "near_means_within_angstrom": 0.35}}, "in_the_top_angstrom_of_a_cell_of_the_bare_face": "2 O", "area_angstrom2": 108.2, "film_principal_strains": [0.0598, -0.0836], "angle_as_laid_between_film_shortest_in_plane_bond_and_face_shortest_repeat_degrees": 18.8, "k_mesh": [3, 3, 1], "electron_barrier_with_HSE06_edges_eV": 0.35, "ceramic_HSE06_gap_on_its_mesh_eV": 3.1, "barrier_range_over_the_middle_atoms_eV": 0.46, "barrier_definition": "The bulk's HSE06 conduction edge, lined up on the electrostatic potential at the slab's middle atoms, less the slab's r²SCAN+rVV10 Fermi level. The range is the span of those atoms' line-ups. That span is between single sites of a thin, relaxed slab, and isn't the mean's error. In 173 test designs the innermost atoms alone moved the mean by at most about 0.25 eV.", "bulk_HSE06_and_r2SCAN_edges_seconds_on_16_CPUs": 1172, "crystals": ["WO₃ is indexed in P21/c, with a = 7.277 Å, b = 7.432 Å, c = 10.402 Å, β = 132.9°, as DFT relaxed it. It started from the Crystallography Open Database's entry 2106382, which PET-MAD relaxed first.", "Pt₃Sn is indexed in Pm-3m, with a = 4.010 Å, as DFT relaxed it. It started from the Crystallography Open Database's entry 1523555, which PET-MAD relaxed first."], "structure_relaxed_by_PET_MAD": {"cell_angstrom": [[7.277, 7.432, 0.0], [-7.277, 7.432, 0.0], [0.0, 0.0, 36.075]], "elements": ["O", "O", "O", "O", "O", "O", "O", "O", "O", "O", "W", "W", "W", "W", "O", "O", "O", "O", "W", "W", "W", "W", "O", "O", "O", "O", "O", "O", "O", "O", "O", "O", "O", "O", "O", "O", "O", "O", "O", "O", "O", "O", "W", "W", "W", "W", "O", "O", "O", "O", "W", "W", "W", "W", "O", "O", "O", "O", "O", "O", "O", "O", "O", "O", "O", "O", "O", "O", "O", "O", "O", "O", "O", "O", "W", "W", "W", "W", "O", "O", "O", "O", "W", "W", "W", "W", "O", "O", "O", "O", "O", "O", "O", "O", "O", "O", "O", "O", "O", "O", "O", "O", "O", "O", "O", "O", "W", "W", "W", "W", "O", "O", "O", "O", "W", "W", "W", "W", "O", "O", "O", "O", "O", "O", "O", "O", "O", "O", "Pt", "Pt", "Pt", "Pt", "Pt", "Pt", "Pt", "Pt", "Pt", "Pt", "Pt", "Pt", "Sn", "Sn", "Sn", "Sn", "Pt", "Pt", "Pt", "Pt", "Pt", "Pt", "Pt", "Pt", "Pt", "Pt", "Pt", "Pt", "Sn", "Sn", "Sn", "Sn", "Pt", "Pt", "Pt", "Pt", "Pt", "Pt", "Pt", "Pt", "Pt", "Pt", "Pt", "Pt", "Sn", "Sn", "Sn", "Sn", "Pt", "Pt", "Pt", "Pt", "Pt", "Pt", "Pt", "Pt", "Pt", "Pt", "Pt", "Pt", "Sn", "Sn", "Sn", "Sn"], "positions_angstrom": [[2.496, 3.862, 5.516], [2.496, 11.294, 5.516], [-1.732, 7.724, 5.5], [5.544, 7.724, 5.5], [-1.263, 13.036, 7.262], [-1.263, 5.604, 7.262], [-6.833, 7.631, 7.166], [0.443, 7.631, 7.166], [0.349, 3.53, 7.195], [0.349, 10.962, 7.195], [-1.361, 11.325, 7.898], [-1.361, 3.893, 7.898], [2.147, 7.356, 7.901], [-5.13, 7.356, 7.901], [-4.841, 9.203, 7.266], [2.436, 9.203, 7.266], [1.993, 5.554, 7.687], [-5.284, 5.554, 7.687], [2.249, 3.606, 7.164], [2.249, 11.038, 7.164], [-1.467, 7.596, 7.158], [5.81, 7.596, 7.158], [4.001, 7.247, 7.718], [-3.275, 7.247, 7.718], [-3.218, 11.347, 7.767], [-3.218, 3.915, 7.767], [-1.582, 9.389, 7.661], [-1.582, 1.956, 7.661], [-1.061, 11.522, 9.584], [-1.061, 4.09, 9.584], [-5.382, 7.621, 9.588], [1.895, 7.621, 9.588], [6.154, 7.292, 9.467], [-1.122, 7.292, 9.467], [1.942, 3.378, 9.484], [1.942, 10.81, 9.484], [2.492, 5.518, 11.187], [-4.784, 5.518, 11.187], [-3.168, 10.898, 11.165], [-3.168, 3.466, 11.165], [-3.206, 7.716, 11.188], [4.07, 7.716, 11.188], [2.287, 7.246, 11.736], [-4.99, 7.246, 11.736], [-1.389, 11.308, 11.767], [-1.389, 3.876, 11.767], [-1.064, 9.367, 11.24], [-1.064, 1.935, 11.24], [-1.672, 13.096, 11.728], [-1.672, 5.664, 11.728], [-1.348, 7.587, 11.164], [5.929, 7.587, 11.164], [2.243, 3.537, 11.184], [2.243, 10.969, 11.184], [0.48, 4.001, 11.773], [0.48, 11.433, 11.773], [0.415, 7.172, 11.783], [-6.862, 7.172, 11.783], [-5.231, 9.245, 11.741], [2.046, 9.245, 11.741], [2.609, 7.055, 13.41], [-4.668, 7.055, 13.41], [-1.644, 10.941, 13.427], [-1.644, 3.508, 13.427], [2.61, 3.924, 13.506], [2.61, 11.356, 13.506], [-1.642, 7.81, 13.523], [5.634, 7.81, 13.523], [-1.116, 13.021, 15.235], [-1.114, 5.588, 15.235], [-6.718, 7.642, 15.166], [0.559, 7.639, 15.163], [0.469, 3.441, 15.17], [0.468, 10.875, 15.162], [-1.31, 11.293, 15.746], [-1.312, 3.861, 15.749], [2.337, 7.264, 15.768], [-4.938, 7.267, 15.768], [-4.672, 9.188, 15.233], [2.601, 9.19, 15.24], [2.058, 5.487, 15.698], [-5.221, 5.491, 15.696], [2.324, 3.548, 15.15], [2.323, 10.982, 15.15], [-1.302, 7.594, 15.18], [5.975, 7.596, 15.18], [4.174, 7.154, 15.755], [-3.1, 7.152, 15.757], [-3.153, 11.344, 15.784], [-3.155, 3.914, 15.783], [-1.496, 9.311, 15.762], [-1.499, 1.882, 15.76], [-1.002, 11.417, 17.482], [-1.012, 3.988, 17.485], [-5.172, 7.545, 17.498], [2.096, 7.537, 17.498], [6.334, 7.195, 17.343], [-0.932, 7.187, 17.35], [2.01, 3.364, 17.346], [1.998, 10.815, 17.343], [2.536, 5.489, 19.239], [-4.733, 5.492, 19.249], [-3.098, 10.942, 19.188], [-3.103, 3.507, 19.176], [-3.042, 7.609, 19.238], [4.231, 7.601, 19.252], [2.393, 7.304, 19.674], [-4.88, 7.305, 19.674], [-1.262, 11.206, 19.65], [-1.27, 3.771, 19.658], [-1.023, 9.28, 19.224], [-1.037, 1.848, 19.232], [-1.467, 13.055, 19.617], [-1.475, 5.625, 19.644], [-1.202, 7.458, 19.022], [6.076, 7.456, 19.018], [2.323, 3.572, 19.019], [2.324, 11.001, 19.016], [0.62, 3.898, 19.73], [0.635, 11.334, 19.758], [0.493, 7.218, 19.791], [-6.776, 7.227, 19.754], [-5.05, 9.272, 19.663], [2.215, 9.262, 19.631], [2.61, 7.168, 21.401], [-4.679, 7.174, 21.402], [-1.459, 10.956, 21.366], [-1.472, 3.508, 21.372], [7.716, 16.512, 23.717], [-1.536, 17.931, 23.412], [4.129, 20.27, 23.737], [2.199, 14.243, 23.42], [5.657, 18.122, 23.42], [4.345, 12.703, 23.698], [2.029, 21.79, 23.417], [0.64, 16.372, 23.694], [4.716, 15.554, 23.808], [3.236, 9.431, 23.811], [0.97, 19.231, 23.788], [-0.335, 13.188, 23.799], [1.726, 11.548, 23.241], [6.703, 13.907, 23.144], [-1.928, 15.258, 23.269], [3.025, 17.606, 23.276], [3.059, 11.47, 25.842], [1.402, 21.047, 25.891], [-0.597, 15.168, 25.869], [5.07, 17.354, 25.906], [1.464, 13.577, 25.886], [6.588, 15.214, 25.895], [-2.191, 17.27, 25.893], [2.943, 18.928, 25.853], [0.344, 11.045, 25.745], [6.147, 12.462, 25.805], [-3.321, 14.745, 25.786], [2.525, 16.19, 25.776], [4.073, 14.109, 25.971], [1.878, 8.885, 25.998], [0.425, 17.81, 25.97], [-1.732, 12.606, 25.996], [0.127, 12.281, 28.26], [5.584, 14.139, 28.26], [-3.511, 15.997, 28.26], [1.946, 17.855, 28.26], [1.946, 10.423, 28.26], [0.127, 19.713, 28.26], [-1.692, 14.139, 28.26], [3.765, 15.997, 28.26], [2.856, 13.21, 28.26], [8.313, 15.068, 28.26], [-0.783, 16.926, 28.26], [4.675, 18.784, 28.26], [6.494, 16.926, 28.26], [4.675, 11.352, 28.26], [2.856, 20.642, 28.26], [1.037, 15.068, 28.26], [8.01, 16.616, 30.575], [-1.086, 18.474, 30.575], [4.372, 20.332, 30.575], [2.553, 14.758, 30.575], [6.191, 18.474, 30.575], [4.372, 12.9, 30.575], [2.553, 22.19, 30.575], [0.733, 16.616, 30.575], [5.281, 15.687, 30.575], [3.462, 10.113, 30.575], [1.643, 19.403, 30.575], [-0.176, 13.829, 30.575], [1.643, 11.971, 30.575], [7.1, 13.829, 30.575], [-1.995, 15.687, 30.575], [3.462, 17.545, 30.575]]}, "structure_relaxed_by_DFT": {"cell_angstrom": [[7.277, 7.432, 0.0], [-7.277, 7.432, 0.0], [0.0, 0.0, 36.075]], "elements": ["O", "O", "O", "O", "O", "O", "O", "O", "O", "O", "W", "W", "W", "W", "O", "O", "O", "O", "W", "W", "W", "W", "O", "O", "O", "O", "O", "O", "O", "O", "O", "O", "O", "O", "O", "O", "O", "O", "O", "O", "O", "O", "W", "W", "W", "W", "O", "O", "O", "O", "W", "W", "W", "W", "O", "O", "O", "O", "O", "O", "O", "O", "O", "O", "O", "O", "O", "O", "O", "O", "O", "O", "O", "O", "W", "W", "W", "W", "O", "O", "O", "O", "W", "W", "W", "W", "O", "O", "O", "O", "O", "O", "O", "O", "O", "O", "O", "O", "O", "O", "O", "O", "O", "O", "O", "O", "W", "W", "W", "W", "O", "O", "O", "O", "W", "W", "W", "W", "O", "O", "O", "O", "O", "O", "O", "O", "O", "O", "Pt", "Pt", "Pt", "Pt", "Pt", "Pt", "Pt", "Pt", "Pt", "Pt", "Pt", "Pt", "Sn", "Sn", "Sn", "Sn", "Pt", "Pt", "Pt", "Pt", "Pt", "Pt", "Pt", "Pt", "Pt", "Pt", "Pt", "Pt", "Sn", "Sn", "Sn", "Sn", "Pt", "Pt", "Pt", "Pt", "Pt", "Pt", "Pt", "Pt", "Pt", "Pt", "Pt", "Pt", "Sn", "Sn", "Sn", "Sn", "Pt", "Pt", "Pt", "Pt", "Pt", "Pt", "Pt", "Pt", "Pt", "Pt", "Pt", "Pt", "Sn", "Sn", "Sn", "Sn"], "positions_angstrom": [[2.496, 3.862, 5.516], [2.496, 11.294, 5.516], [-1.732, 7.724, 5.5], [5.544, 7.724, 5.5], [-1.263, 13.036, 7.262], [-1.263, 5.604, 7.262], [-6.833, 7.631, 7.166], [0.443, 7.631, 7.166], [0.349, 3.53, 7.195], [0.349, 10.962, 7.195], [-1.361, 11.325, 7.898], [-1.361, 3.893, 7.898], [2.147, 7.356, 7.901], [-5.13, 7.356, 7.901], [-4.841, 9.203, 7.266], [2.436, 9.203, 7.266], [1.993, 5.554, 7.687], [-5.284, 5.554, 7.687], [2.249, 3.606, 7.164], [2.249, 11.038, 7.164], [-1.467, 7.596, 7.158], [5.81, 7.596, 7.158], [4.001, 7.247, 7.718], [-3.275, 7.247, 7.718], [-3.218, 11.347, 7.767], [-3.218, 3.915, 7.767], [-1.582, 9.389, 7.661], [-1.582, 1.956, 7.661], [-1.061, 11.522, 9.584], [-1.061, 4.09, 9.584], [-5.382, 7.621, 9.588], [1.895, 7.621, 9.588], [6.154, 7.292, 9.467], [-1.122, 7.292, 9.467], [1.942, 3.378, 9.484], [1.942, 10.81, 9.484], [2.492, 5.518, 11.187], [-4.784, 5.518, 11.187], [-3.168, 10.898, 11.165], [-3.168, 3.466, 11.165], [-3.206, 7.716, 11.188], [4.07, 7.716, 11.188], [2.287, 7.246, 11.736], [-4.99, 7.246, 11.736], [-1.389, 11.308, 11.767], [-1.389, 3.876, 11.767], [-1.064, 9.367, 11.24], [-1.064, 1.935, 11.24], [-1.672, 13.096, 11.728], [-1.672, 5.664, 11.728], [-1.348, 7.587, 11.164], [5.929, 7.587, 11.164], [2.243, 3.537, 11.184], [2.243, 10.969, 11.184], [0.48, 4.001, 11.773], [0.48, 11.433, 11.773], [0.415, 7.172, 11.783], [-6.862, 7.172, 11.783], [-5.231, 9.245, 11.741], [2.046, 9.245, 11.741], [2.609, 7.055, 13.41], [-4.668, 7.055, 13.41], [-1.644, 10.941, 13.427], [-1.644, 3.508, 13.427], [2.61, 3.924, 13.506], [2.61, 11.356, 13.506], [-1.642, 7.81, 13.523], [5.634, 7.81, 13.523], [-1.091, 13.033, 15.208], [-1.09, 5.6, 15.206], [-6.723, 7.688, 15.153], [0.554, 7.685, 15.152], [0.478, 3.438, 15.155], [0.476, 10.871, 15.15], [-1.29, 11.288, 15.743], [-1.292, 3.855, 15.741], [2.314, 7.295, 15.765], [-4.961, 7.297, 15.765], [-4.65, 9.207, 15.232], [2.624, 9.209, 15.237], [2.037, 5.511, 15.676], [-5.241, 5.514, 15.674], [2.343, 3.574, 15.162], [2.341, 11.008, 15.162], [-1.319, 7.585, 15.187], [5.958, 7.586, 15.187], [4.164, 7.156, 15.745], [-3.11, 7.154, 15.747], [-3.143, 11.392, 15.769], [-3.146, 3.96, 15.77], [-1.519, 9.329, 15.748], [-1.521, 1.898, 15.745], [-0.984, 11.424, 17.471], [-0.989, 3.996, 17.469], [-5.185, 7.57, 17.491], [2.085, 7.565, 17.491], [6.343, 7.204, 17.318], [-0.927, 7.199, 17.326], [2.021, 3.401, 17.327], [2.003, 10.851, 17.323], [2.558, 5.513, 19.222], [-4.709, 5.512, 19.238], [-3.094, 10.93, 19.187], [-3.094, 3.493, 19.155], [-3.036, 7.636, 19.226], [4.24, 7.628, 19.239], [2.4, 7.36, 19.665], [-4.873, 7.359, 19.668], [-1.256, 11.182, 19.65], [-1.262, 3.747, 19.646], [-1.006, 9.286, 19.223], [-1.014, 1.849, 19.232], [-1.474, 13.05, 19.587], [-1.482, 5.622, 19.609], [-1.196, 7.441, 19.007], [6.084, 7.435, 19.002], [2.33, 3.624, 19.005], [2.333, 11.052, 18.999], [0.622, 3.921, 19.722], [0.635, 11.355, 19.749], [0.502, 7.214, 19.773], [-6.765, 7.216, 19.739], [-5.064, 9.294, 19.651], [2.206, 9.286, 19.621], [2.6, 7.205, 21.386], [-4.682, 7.208, 21.389], [-1.452, 10.969, 21.362], [-1.468, 3.522, 21.356], [7.766, 16.47, 23.597], [-1.574, 18.002, 23.374], [4.169, 20.233, 23.642], [2.146, 14.309, 23.381], [5.711, 18.088, 23.395], [4.275, 12.751, 23.608], [2.078, 21.757, 23.374], [0.595, 16.442, 23.579], [4.737, 15.56, 23.692], [3.25, 9.441, 23.698], [1.017, 19.243, 23.672], [-0.331, 13.198, 23.687], [1.716, 11.55, 23.148], [6.705, 13.881, 23.083], [-1.928, 15.267, 23.167], [3.039, 17.588, 23.154], [2.999, 11.486, 25.714], [1.437, 20.995, 25.823], [-0.632, 15.206, 25.73], [5.069, 17.28, 25.848], [1.408, 13.583, 25.822], [6.626, 15.165, 25.751], [-2.236, 17.304, 25.827], [2.975, 18.87, 25.717], [0.301, 11.013, 25.599], [6.135, 12.449, 25.634], [-3.33, 14.74, 25.648], [2.479, 16.152, 25.621], [4.079, 14.13, 25.904], [1.894, 8.893, 25.917], [0.434, 17.84, 25.897], [-1.721, 12.612, 25.923], [0.13, 12.285, 28.155], [5.588, 14.143, 28.155], [-3.508, 16.001, 28.155], [1.95, 17.859, 28.155], [1.95, 10.427, 28.155], [0.13, 19.717, 28.155], [-1.689, 14.143, 28.155], [3.769, 16.001, 28.155], [2.859, 13.214, 28.155], [8.317, 15.072, 28.155], [-0.779, 16.93, 28.155], [4.678, 18.788, 28.155], [6.498, 16.93, 28.155], [4.678, 11.356, 28.155], [2.859, 20.646, 28.155], [1.04, 15.072, 28.155], [8.014, 16.62, 30.47], [-1.082, 18.478, 30.47], [4.375, 20.337, 30.47], [2.556, 14.762, 30.47], [6.194, 18.478, 30.47], [4.375, 12.904, 30.47], [2.556, 22.195, 30.47], [0.737, 16.62, 30.47], [5.285, 15.691, 30.47], [3.466, 10.117, 30.47], [1.646, 19.408, 30.47], [-0.173, 13.833, 30.47], [1.646, 11.975, 30.47], [7.104, 13.833, 30.47], [-1.992, 15.691, 30.47], [3.466, 17.55, 30.47]]}, "notes_on_the_results": {"warnings": ["Relaxed from where they part, the two sides would give 0.62 J/m². The work to part is less, since a side lies lower when it's relaxed as it was first made."]}, "run_times": ["search of a film's placings with PET-MAD (192 atoms): 169 s on 16 vCPUs (Intel Xeon).", "r²SCAN+rVV10 relaxation of a slab, 5 runs (64 to 192 atoms): 86 to 1,396 s each on 16 vCPUs (AMD EPYC, Intel Xeon).", "r²SCAN+rVV10 levels of a slab (192 atoms): 308 s on 16 vCPUs (Intel Xeon)."]}